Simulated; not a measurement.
{"formula": "Ge3As2P", "space_group": "C2/m", "property": "refractive index and optical absorption", "method": {"name": "r²SCAN+rVV10 by independent particles, moved to HSE06's gap, without excitons, local fields, phonons or spin–orbit coupling", "program": "dft", "known_error": "In our tests on 54 crystals with direct gaps over 1.2 eV, it missed the refractive index measured below the gap by 3% on average, while Abbe numbers were about a quarter too high, and absorption near the edge was often only half the measured."}, "notes": ["Local fields would lower the index and the absorption most for light polarised perpendicular to its layers. In our tests on four layered semiconductors, that index less the one within the layers was 0.2 to 0.6 too high, so a large birefringence may be half the real one, and a small one many times too small or of the wrong sign.", "Coordinates of k are in the reciprocal axes of the conventional cell."], "caution": "Some of these results are doubtful; see the notes after them.", "values": {"refractive_index_at_long_wavelengths": 3.52, "electronic_permittivity": 12.4, "refractive_index_at_589_nm": 4.08, "refractive_index_at_589_nm_by_polarisation": {"perpendicular to the bc plane": 3.81, "along b": 4.12, "along c": 4.29}, "birefringence_at_long_wavelengths": 0.018, "birefringence_at_589_nm": 0.484, "abbe_number": null, "onset_of_direct_absorption_at_1_per_μm_eV": 1.39, "onset_above_band_gap_eV": 0.4, "onset_of_direct_absorption_at_10_per_μm_eV": 2.3, "direct_absorption_at_589_nm_per_μm": 7.6, "efficiency_of_an_ideal_solar_cell_0.5_μm_thick_by_direct_absorption_percent": 23.6}, "structure": {"cell": {"a": 15.843, "b": 3.729, "c": 9.525, "beta": 103.19}, "sites": [["Ge", "4i", 0.0681, 0, 0.0917], ["Ge", "4i", 0.2554, 0, 0.709], ["Ge", "4i", 0.3701, 0, 0.5745], ["As", "4i", 0.0331, 0, 0.3331], ["As", "4i", 0.3419, 0, 0.9566], ["P", "4i", 0.339, 0, 0.3226]], "relaxed_in": "r²SCAN+rVV10", "starting_structure": "a calculated one, made by putting other elements into a structure from the Materials Project or the Crystallography Open Database and relaxing it with the learned potential PET-OMat"}, "ground_state": {"method": "r²SCAN+rVV10", "program": "dft", "energy_above_hull_meV_per_atom": 1, "magnetic_order": "none"}, "notes_on_the_results": {"notes": ["Every transition is moved up by 0.35 eV, which makes the least direct gap 1.11 eV, as in HSE06. The band gap in HSE06 is 0.99 eV, and without phonons nothing is absorbed between the two.", "The transition across r²SCAN+rVV10's least direct gap, at a point near k = (0.94, 0, −0.39), is weak: its Kane energy 2|p|²/m is 0.58 eV, as a mean over polarisations. The first transition at that point whose mean Kane energy is 1 eV or more lies 0.60 eV higher.", "Some polarisation reaches 1 per μm at 1.13 eV, and at 1.60 eV all of them do, a spread of 0.47 eV. The first polarisation lies at 19° from a and the last along b, 90° apart.", "Up to 8 eV, the mean ε₂, smoothed, has a peak of 23 at 4.4 eV.", "Light of 589 nm lies above the direct gap, so the index there is the real part of a complex one, which we haven't tested and which can change fast with the wavelength. The mean index rises by 0.3424 from 656 to 486 nm, for an Abbe number of 9.0, which doesn't count, since the crystal absorbs at or near those wavelengths.", "Sunlight (AM1.5G) offers 48.8 mA/cm² above the band gap of 0.99 eV, of which a film 500 nm thick on a mirror, with no reflection at its front, absorbs 37.0 by direct transitions. With only the radiative loss of a perfect absorber with that gap, a film's efficiency would be 23.6%.", "The onsets share the error of HSE06's gap. In our tests on 27 semiconductors to which it gave under 1 eV, HSE06 missed the measured gap by 0.2 eV on average.", "The remaining notes are on the crystal's structure and ground state.", "At its size, the gap in r²SCAN+rVV10 is typically 20 to 40% too narrow, by our tests, and can be under half the real one."]}, "run_times": {"this_property": ["HSE06 single point with band energies (12 atoms, 60 k-points, bands at 5 k-points): 39 s on 16 vCPUs (AMD EPYC).", "r²SCAN+rVV10 single point with independent-particle optics, 2 runs (12 atoms, 120 k-points): 18 s (1 k-point for the optics, 18 empty bands) and 4.0 min (52 empty bands) on 16 vCPUs (AMD EPYC).", "Together these used 79 vCPU-minutes."]}}